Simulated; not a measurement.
{"formula": "PbTcO4F", "space_group": "C2/m", "property": "effective masses", "method": {"name": "r²SCAN+rVV10 without spin–orbit coupling or phonons, as the bare bands' conductivity masses, averaged over each edge's carriers at 300 K", "program": "The DFT code and BoltzTraP2 26.3.1", "known_error": "In our tests against HSE06 with spin–orbit coupling, r²SCAN's mean masses were 8% off for the electrons of 12 semiconductors and 13% off for the holes of nine, which were mostly too light."}, "notes": ["A carrier's mass is the harmonic mean over directions.", "The distance to the next band is the least at one k-point, among the states within 0.1 eV of the edge.", "Spin–orbit coupling on its heavy atoms can change the masses markedly.", "Coordinates of k are in the reciprocal axes of the conventional cell.", "The remaining notes are on the crystal's structure and ground state.", "The gap in r²SCAN+rVV10 is typically 20 to 30% too narrow, by our tests."], "structure": {"cell": {"a": 9.708, "b": 7.811, "c": 7.28, "beta": 104.67}, "sites": [["Pb", "4i", 0.191, 0, 0.123], ["Tc", "4i", 0.3458, 0, 0.7176], ["O", "4i", 0.2339, 0, 0.4952], ["O", "4i", 0.483, 0, 0.2985], ["O", "8j", 0.1822, 0.3232, 0.1538], ["F", "4i", 0.0296, 0, 0.8288]], "relaxed_in": "r²SCAN+rVV10", "starting_structure": "a calculated one from the Alexandria database"}, "values": {"electron_mass_mₑ": 2.2, "electron_masses_by_direction_mₑ": {"at 12° from [10−1]": 1.2, "at 5° from [101]": 3.3, "along b": 4.4}, "electron_mass_within_layers_mₑ": 3.4, "electron_density_of_states_mass_mₑ": 2.6, "effective_density_of_conduction_states_at_300_K_per_cm3": 1.1e+20, "conduction_bottom_at": "zone-boundary point k = (1, 0, −0.5)", "distance_to_the_next_conduction_band_eV": 0.25, "hole_mass_mₑ": 1.4, "hole_masses_by_direction_mₑ": {"at 11° from [101]": 1.2, "along b": 1.4, "at 6° from [10−1]": 1.6}, "hole_mass_within_layers_mₑ": 1.3, "hole_density_of_states_mass_mₑ": 2.1, "effective_density_of_valence_states_at_300_K_per_cm3": 7.7e+19, "valence_top_at": "near k = (0.49, 0, 0.24)", "distance_to_the_next_valence_band_eV": 0.73}, "ground_state": {"method": "r²SCAN+rVV10", "program": "dft", "energy_above_hull_meV_per_atom": 60, "magnetic_order": "none"}, "run_times": {"this_property": ["r²SCAN+rVV10 single point with band energies, 5 runs (14 atoms, 45 k-points): from 12 s (bands at 57 k-points) to 30 s (bands at 247 k-points) on 16 vCPUs (Intel Xeon), summing to 1.8 min.", "r²SCAN+rVV10 single point with band energies (14 atoms, 45 k-points, bands at 1 k-point): 12 s on 4 vCPUs (Intel Xeon).", "BoltzTraP2, band interpolation and Boltzmann transport (14 atoms, 6 bands, 547 irreducible k-points): 5 s on 4 vCPUs (Intel Xeon).", "Together these used 30 vCPU-minutes."]}}